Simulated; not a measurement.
{"material": "amorphous SiO₂/largely crystalline HfO₂ with an oxide layer of 50% Mg and 50% Sm", "family": "dipole layers between amorphous silica and largely crystalline hafnia", "design": {"dopant": "Mg", "codopant": "Sm", "share": 50}, "added_cations_1e14_per_cm2": {"Mg": 3.63, "Sm": 3.63}, "method": "Learned potentials made this structure. NEP89 quenched the two films, and PET-MAD relaxed them, and then, with every mass set to 25 u, melted the middle of the stack at 5000 K, held it at 3200 K for 4.5 ps, cooled it to 1400 K in 9 ps and then to 100 K, and relaxed it. r²SCAN in our DFT code at 500 eV (PAW, Γ point, dipole correction) then relaxed it for up to 12 steps, towards 0.12 eV/Å. Atoms tagged 0 stayed where the potentials put them, and those tagged 2 moved as one body. The undoped stacks' and crystalline oxides' values were calculated beforehand in our DFT code, with the same PAW files. A threshold shift is the vacuum step of a blank, which is the same stack with a layer of HfO₂, less this stack's. The learned potential is poor for open 4f shells, so it melted Y in place of Sm, and only the DFT relaxation tells the two apart. There Sm is trivalent, with its 4f electrons held in the core, so their levels are left out of the gap.", "check_against_measurements": "This method missed its check: for six elements, differences between mean shifts were 0.32 V off, where 0.25 was allowed and predicting no change gives 0.44. That supports a large change's direction, and not its size. The other quantities are unchecked. No measured shift was compared for Sm.", "limits": "There is no silicon channel, gate metal or fixed charge, and the layer was put at the interface by hand. The potentials have no explicit long-range electrostatics. PET-MAD's energies favour large dipoles more than r²SCAN's do, so it probably exaggerates differences between layers. The slab's free faces can set its gap. The melt's height is fixed by an assumed volume for each oxide, which the added thickness mostly repeats.", "note": "This is one small glass. Its step scatters from glass to glass by 0.6 to 1.2 V, depending on the layer, so only the mean of many is a prediction. A state's shares are as our DFT code divides it among the atoms, and another division would give other shares.", "caution": "Some of these results are doubtful; see the notes after them.", "zero_of_the_shifts": "The blank only adds HfO₂ to HfO₂, which should shift nothing, yet its vacuum step lies 0.26 ± 0.05 V from that of the stack with no layer, for an unknown cause. So the zero of these shifts is unsure by about that much, and those from the blank were mostly more negative than the measured ones.", "threshold_shift_of_all_cells_V": {"mean": -0.436, "standard_error": 0.072, "cells": 128, "mean_from_the_stack_with_no_layer": -0.172}, "r2SCAN": {"vacuum_step_hafnia_less_silica_eV": -0.462, "slab_gap_eV": 3.697, "highest_filled_state_shares": {"O": 0.94, "Si": 0.01, "Hf": 0.03, "Mg": 0.0, "Sm": 0.01}, "lowest_empty_state_shares": {"O": 0.57, "Si": 0.19, "Hf": 0.04, "Mg": 0.04, "Sm": 0.16}, "threshold_shift_V": -0.504, "largest_force_left_eV_per_angstrom": 0.296, "dopants": {"Mg": {"effective_coordination_number": 4.52, "oxygen_bond_angstrom": 2.016, "share_of_its_oxygens_on_Si": 0.39, "share_of_its_oxygens_on_Hf": 0.72}, "Sm": {"effective_coordination_number": 5.23, "oxygen_bond_angstrom": 2.36, "share_of_its_oxygens_on_Si": 0.61, "share_of_its_oxygens_on_Hf": 0.7}}, "Si_O_Si_bridges": 40, "oxygens_on_one_Si": 17, "O_O_bonds": 0}, "HSE06_on_that_structure": {"vacuum_step_hafnia_less_silica_eV": -0.516, "slab_gap_eV": 4.679}, "structure_from_the_learned_potentials": {"cell_angstrom": [10.5, 10.5, 29.0], "elements": "O Si Si Si O O O Si O O O O O O O Si O O Si Si O O Si O O Si O O Si O Si O Si O Si O O O Si O O O O O Si Si O O O Si O O O O Si O O Si O O O O O Si O Si O Si Si Si O O O O Hf O O O Hf Hf O Hf O Hf Hf O O Hf O O O O Hf O O O O Hf Hf O O O Hf O O Hf O O O O Hf O Hf Hf O O Hf Hf Hf O O O O O O O O O Hf O O Hf Hf Hf Hf O O O O Hf O O O O Mg Sm O O O Mg Sm Sm O Mg O O O O O O Mg Sm", "tags": "000101011001010100111011011100010111100000010000100101010111101011000101121212111112222212121112122222221121222112121211212212111121221211222111111111111111111111", "positions_angstrom": [[7.743, 0.365, 5.709], [9.655, 6.299, 8.328], [7.18, 1.645, 6.584], [8.61, 6.068, 11.132], [1.966, 5.513, 5.911], [2.705, 4.027, 9.869], [10.245, 7.582, 7.543], [2.461, 9.723, 10.454], [3.646, 0.167, 10.918], [6.762, 8.245, 5.515], [7.498, 1.3, 8.162], [10.384, 10.17, 15.367], [8.402, 5.485, 7.677], [3.212, 7.879, 13.588], [0.429, 5.288, 8.25], [9.921, 9.204, 16.541], [3.124, 0.401, 6.936], [3.268, 7.054, 7.674], [3.754, 1.016, 15.123], [2.392, 4.604, 11.396], [7.193, 6.869, 11.15], [9.973, 4.476, 5.958], [5.986, 7.788, 10.601], [3.397, 5.87, 11.755], [5.882, 6.712, 7.502], [10.403, 5.283, 13.163], [5.005, 8.088, 11.84], [6.748, 9.334, 10.168], [1.796, 0.036, 7.806], [5.55, 1.588, 6.385], [4.544, 6.226, 8.26], [1.141, 0.164, 11.043], [3.195, 3.532, 8.352], [9.319, 6.688, 9.829], [9.252, 3.097, 11.693], [2.855, 0.549, 16.374], [0.727, 2.21, 18.061], [1.057, 1.199, 8.7], [6.973, 10.341, 8.711], [4.412, 6.795, 5.375], [4.245, 4.676, 7.878], [9.366, 8.758, 5.524], [4.045, 2.17, 8.461], [2.688, 3.368, 12.43], [7.913, 9.271, 6.104], [8.308, 4.665, 6.28], [7.144, 5.593, 5.476], [2.264, 9.379, 8.851], [10.298, 2.457, 10.628], [2.872, 6.86, 6.096], [5.365, 10.351, 8.353], [4.981, 6.874, 9.695], [7.734, 9.245, 7.753], [2.409, 8.256, 11.138], [6.051, 6.814, 5.89], [9.216, 0.144, 10.026], [7.751, 3.126, 6.254], [6.364, 9.873, 15.021], [9.862, 7.658, 16.097], [4.379, 2.512, 15.091], [10.08, 3.565, 13.052], [1.903, 3.441, 7.34], [8.489, 4.424, 11.09], [0.908, 4.65, 6.817], [0.9, 5.152, 11.724], [3.486, 7.466, 12.046], [0.64, 10.018, 6.834], [0.274, 8.526, 6.343], [4.538, 0.976, 7.503], [0.097, 0.973, 10.016], [1.712, 7.989, 5.705], [6.102, 8.319, 15.573], [3.05, 4.13, 16.619], [2.2, 5.791, 21.803], [9.88, 2.181, 19.457], [10.173, 2.296, 21.597], [8.909, 4.05, 19.634], [2.201, 9.291, 21.806], [4.793, 2.53, 19.574], [4.239, 7.556, 15.209], [1.015, 5.847, 17.882], [7.455, 3.995, 18.191], [0.903, 7.586, 19.92], [3.666, 9.29, 23.204], [6.331, 0.547, 22.102], [7.446, 2.298, 21.804], [4.918, 5.796, 21.62], [6.331, 7.545, 22.102], [6.993, 0.503, 15.992], [4.961, 0.544, 23.576], [5.969, 5.452, 17.697], [7.777, 4.047, 23.62], [9.86, 9.351, 19.537], [6.27, 4.026, 19.955], [8.495, 2.249, 17.773], [7.443, 9.296, 21.807], [9.439, 6.447, 12.458], [3.666, 2.29, 23.204], [8.923, 2.295, 23.184], [10.216, 7.545, 23.551], [7.775, 0.548, 23.619], [10.172, 5.794, 21.597], [3.665, 5.79, 23.202], [4.918, 9.296, 21.62], [4.616, 5.664, 15.063], [2.158, 7.792, 18.254], [2.518, 7.54, 23.62], [8.907, 7.515, 19.378], [2.518, 4.04, 23.62], [4.962, 7.542, 23.577], [1.087, 0.54, 22.085], [9.126, 5.165, 14.538], [10.293, 5.689, 16.055], [1.086, 4.04, 22.082], [5.809, 0.598, 19.837], [2.518, 0.54, 23.625], [5.133, 4.144, 16.212], [8.923, 5.794, 23.184], [2.123, 3.694, 18.358], [0.882, 4.11, 19.96], [10.217, 4.042, 23.553], [6.041, 9.352, 17.988], [10.214, 0.545, 23.552], [4.962, 4.044, 23.578], [3.901, 7.216, 18.839], [4.919, 2.297, 21.621], [8.604, 0.462, 19.578], [2.99, 9.533, 18.904], [4.827, 9.068, 19.514], [2.645, 8.106, 16.253], [2.201, 2.289, 21.806], [10.062, 5.78, 19.434], [1.086, 7.541, 22.082], [8.922, 9.294, 23.184], [7.13, 0.625, 18.039], [7.445, 5.796, 21.805], [6.166, 7.515, 19.938], [8.818, 5.53, 17.581], [7.776, 7.545, 23.619], [6.331, 4.046, 22.103], [10.172, 9.295, 21.597], [0.684, 0.459, 19.977], [3.124, 1.95, 18.794], [0.574, 9.332, 17.782], [1.778, 9.862, 15.182], [7.27, 7.477, 17.871], [7.204, 9.801, 13.659], [8.263, 1.967, 12.314], [4.785, 10.307, 14.722], [2.76, 1.435, 12.062], [8.019, 10.372, 11.861], [8.847, 2.963, 15.083], [2.555, 1.0, 13.965], [1.936, 0.553, 18.215], [1.089, 5.586, 14.289], [3.718, 4.279, 19.412], [5.879, 2.474, 17.856], [7.104, 3.795, 15.964], [0.251, 3.627, 15.882], [8.611, 9.471, 17.499], [5.0, 5.754, 19.588], [2.131, 3.565, 14.692]]}, "structure_after_r2SCAN": {"cell_angstrom": [10.5, 10.5, 29.0], "elements": "O Si Si Si O O O Si O O O O O O O Si O O Si Si O O Si O O Si O O Si O Si O Si O Si O O O Si O O O O O Si Si O O O Si O O O O Si O O Si O O O O O Si O Si O Si Si Si O O O O Hf O O O Hf Hf O Hf O Hf Hf O O Hf O O O O Hf O O O O Hf Hf O O O Hf O O Hf O O O O Hf O Hf Hf O O Hf Hf Hf O O O O O O O O O Hf O O Hf Hf Hf Hf O O O O Hf O O O O Mg Sm O O O Mg Sm Sm O Mg O O O O O O Mg Sm", "tags": "000101011001010100111011011100010111100000010000100101010111101011000101121212111112222212121112122222221121222112121211212212111121221211222111111111111111111111", "positions_angstrom": [[7.743, 0.365, 5.709], [9.655, 6.299, 8.328], [7.18, 1.645, 6.584], [8.571, 5.974, 11.167], [1.966, 5.513, 5.911], [2.718, 4.051, 9.848], [10.245, 7.582, 7.543], [2.228, 9.706, 10.458], [3.385, 0.207, 10.827], [6.762, 8.245, 5.515], [7.498, 1.3, 8.162], [10.574, 9.769, 15.101], [8.402, 5.485, 7.677], [3.152, 7.993, 13.573], [0.429, 5.288, 8.25], [10.06, 8.966, 16.384], [3.124, 0.401, 6.936], [3.268, 7.054, 7.674], [3.843, 0.861, 15.034], [2.414, 4.65, 11.363], [7.163, 6.809, 11.2], [9.973, 4.476, 5.958], [5.994, 7.788, 10.61], [3.373, 5.937, 11.735], [5.882, 6.712, 7.502], [10.412, 5.193, 13.122], [4.951, 8.107, 11.814], [6.785, 9.246, 10.147], [1.796, 0.036, 7.806], [5.55, 1.588, 6.385], [4.544, 6.226, 8.26], [0.736, -0.107, 10.914], [3.195, 3.532, 8.352], [9.264, 6.606, 9.838], [9.316, 2.96, 11.728], [2.871, 0.307, 16.183], [0.912, 2.029, 17.913], [1.057, 1.199, 8.7], [6.973, 10.341, 8.711], [4.412, 6.795, 5.375], [4.245, 4.676, 7.878], [9.366, 8.758, 5.524], [4.045, 2.17, 8.461], [2.831, 3.438, 12.37], [7.913, 9.271, 6.104], [8.308, 4.665, 6.28], [7.144, 5.593, 5.476], [2.264, 9.379, 8.851], [10.227, 2.413, 10.498], [2.872, 6.86, 6.096], [5.365, 10.351, 8.353], [4.992, 6.857, 9.694], [7.734, 9.245, 7.753], [2.284, 8.257, 11.161], [6.051, 6.814, 5.89], [9.016, 0.17, 9.778], [7.751, 3.126, 6.254], [6.526, 9.781, 14.829], [9.72, 7.426, 16.066], [4.488, 2.343, 15.073], [10.264, 3.441, 12.982], [1.903, 3.441, 7.34], [8.475, 4.314, 11.219], [0.908, 4.65, 6.817], [0.906, 5.126, 11.666], [3.426, 7.525, 12.03], [0.64, 10.018, 6.834], [0.274, 8.526, 6.343], [4.538, 0.976, 7.503], [-0.064, 0.938, 9.863], [1.712, 7.989, 5.705], [6.352, 8.217, 15.38], [3.177, 4.08, 16.495], [2.358, 5.589, 21.655], [10.053, 2.005, 19.299], [10.331, 2.094, 21.448], [9.05, 3.836, 19.493], [2.358, 9.09, 21.658], [4.957, 2.304, 19.43], [4.447, 7.518, 15.029], [1.11, 5.673, 17.73], [7.57, 3.772, 18.064], [1.068, 7.383, 19.787], [3.824, 9.088, 23.055], [6.488, 0.345, 21.954], [7.604, 2.096, 21.656], [5.076, 5.594, 21.471], [6.488, 7.343, 21.954], [7.263, 0.394, 15.752], [5.119, 0.342, 23.428], [6.062, 5.234, 17.553], [7.934, 3.845, 23.472], [10.028, 9.18, 19.393], [6.415, 3.82, 19.806], [8.68, 2.067, 17.571], [7.601, 9.095, 21.659], [9.48, 6.426, 12.416], [3.824, 2.088, 23.056], [9.081, 2.093, 23.036], [10.373, 7.344, 23.403], [7.933, 0.346, 23.471], [10.329, 5.592, 21.448], [3.823, 5.588, 23.053], [5.076, 9.094, 21.472], [4.818, 5.633, 14.864], [2.336, 7.575, 18.148], [2.676, 7.338, 23.472], [9.094, 7.352, 19.202], [2.676, 3.838, 23.471], [5.119, 7.34, 23.429], [1.244, 0.338, 21.936], [9.166, 5.023, 14.387], [10.295, 5.448, 15.948], [1.244, 3.838, 21.934], [5.992, 0.377, 19.72], [2.676, 0.338, 23.476], [5.224, 4.1, 16.037], [9.081, 5.592, 23.036], [2.305, 3.521, 18.244], [1.03, 3.913, 19.806], [10.374, 3.84, 23.404], [6.16, 9.221, 17.787], [10.372, 0.343, 23.404], [5.119, 3.842, 23.43], [4.066, 7.003, 18.733], [5.077, 2.095, 21.473], [8.765, 0.304, 19.448], [3.149, 9.325, 18.775], [5.006, 8.87, 19.364], [2.91, 7.883, 16.17], [2.359, 2.087, 21.658], [10.196, 5.592, 19.3], [1.243, 7.339, 21.934], [9.08, 9.093, 23.036], [7.3, 0.434, 17.91], [7.603, 5.594, 21.657], [6.339, 7.34, 19.778], [8.895, 5.299, 17.484], [7.934, 7.343, 23.47], [6.488, 3.844, 21.954], [10.329, 9.093, 21.448], [0.859, 0.256, 19.803], [3.324, 1.763, 18.553], [0.731, 9.064, 17.591], [2.003, 9.454, 14.937], [7.482, 7.302, 17.583], [7.191, 9.716, 13.373], [8.554, 1.689, 12.42], [4.899, 10.14, 14.696], [3.158, 1.588, 12.041], [8.676, 9.929, 11.889], [8.831, 2.493, 15.039], [2.735, 0.933, 13.8], [2.102, 0.348, 18.062], [1.117, 5.492, 14.241], [3.877, 4.063, 19.314], [6.094, 2.204, 17.759], [7.172, 3.618, 15.825], [0.24, 3.432, 15.815], [8.804, 9.418, 17.343], [5.17, 5.555, 19.459], [2.131, 3.366, 14.618]]}, "notes_on_the_results": {"known_limit": "Where our DFT code holds a lanthanide's 4f shell in the core, it uses pslibrary's PAW files with an added f projector. That projector was set by agreement with VASP, so a repeat in VASP isn't wholly independent. "}, "run_times": ["melt and quench of 2 cells with the learned potential PET-MAD, 64 runs (162 atoms): 2,073 to 5,385 s each on 4 vCPUs (AMD EPYC, Intel Xeon).", "r²SCAN relaxation in our DFT code, 128 runs (162 atoms): 126 to 837 s each on 16 vCPUs (AMD EPYC, Intel Xeon).", "HSE06 single point in our DFT code, 4 runs (162 atoms): 454 to 574 s each on 16 vCPUs (AMD EPYC)."]}